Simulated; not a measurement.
{"molecule": "SrH2", "what": "The cross section and rate for the ionisation of strontium dihydride by electrons, with its polarisability, in the gas", "formula": "H2Sr", "about": "Each species is calculated as one molecule in vacuum, in its lowest form found. Molecules are chosen to fill series, and some have never been made.", "series": ["The ions of MH2, in the gas", "The ions of SrX2, in the gas"], "method": {"structure": "The lowest form found of the neutral, a singlet, from starts that the learned potential OrbMol-v2 proposed. It was relaxed in ωB97X-D3(BJ), in PySCF.", "cross_section": "The binary-encounter-Bethe (BEB) model of Kim and Rudd (Phys. Rev. A 50, 3954), a formula with no fitted constant, on the binding and kinetic energies of Hartree–Fock orbitals from PySCF 2.15.1. Those are in def2-TZVP. The level with the largest share (94%) of the orbital that ωB97X-D3(BJ)'s ion lacks is moved to ωB97M-V's vertical ionisation energy, as is any that lies above that, and the others keep Hartree–Fock's energies, which are often too deep. The rates depend strongly on those levels, so they're rougher than the peak. It's the total over all the ions that a collision gives, but leaves out excitation followed by autoionisation. Orbitals of like energies are listed together. Atoms beyond Ne have that basis uncontracted, and SBKJC core potentials, after Huo and Kim (Chem. Phys. Lett. 319, 576). Ionisation from those cores is left out.", "on_G₀W₀'s_levels": "The same sum, on ωB97X-D3(BJ)'s orbitals in that basis, with their binding energies from PySCF's G₀W₀ (density-fitted, by analytic continuation), and with no level moved. Each estimates a band of the photoelectron spectrum, without spin–orbit coupling, though beyond about 20 eV a real band often breaks up into satellites. Levels that DFT puts deeper than 40 eV only keep DFT's energies, and are marked so. A level's make-up is Löwdin's, in the free atoms' orbitals.", "dipole_and_polarisability": "ωB97M-V without its VV10 term, in PySCF, with all electrons in x2c-TZVPPall and diffuse functions. The polarisability is the electronic part alone, from the dipole in small static fields."}, "checks_against_measurements": ["On 13 measured peak cross sections of main-group molecules (etchants, CO2 and halides of Si, Ga, Ge and Sn), BEB on Hartree–Fock's levels is off by a mean of 1.54 Å² (20.6%), and it misses the limits that were set beforehand (20% in values, 50% in their differences, and 85% of those with the right sign). Its mean signed error is -9.8%, and its largest is 3.71 Å². Its differences between related molecules are 38% off, and 10 of the 11 that are clearly not zero have the right sign. On those 13, BEB on G₀W₀'s levels is off by 22.7%, and misses the limits too. On 7 more (alcohols, oxides of nitrogen and C2H2), which are too few to judge, the two are off by 12.5% and 20.6%, or 16.1% and 19.5% with a rough value for SiMe4.", "The rates, and the cross sections away from the peak, aren't checked.", "On 240 measured photoelectron bands up to 20 eV, of 50 small closed-shell molecules with no metal (matched in order), G₀W₀ is off by a mean of 0.24 eV (1.6%) and at most 1.0 eV, which passes the limit of 3% that was set beforehand. On 58 measured first bands of closed shells, many with heavy atoms, G₀W₀ is off by a mean of 0.15 eV (1.3%) and at most 0.5 eV, which passes the limit of 3% that was set beforehand. Radicals' aren't checked.", "On 16 measured polarisabilities (of hydrides, halides, three metallocenes and OsO4), ωB97M-V is off by a mean of 0.31 Å³ (3.6%), which passes the limit of 6% that was set beforehand, as do its trends. It had no case like this one, so this counts as unchecked."], "vertical_ionisation_energy_eV": {"ωB97M-V": 7.79, "PBE0-D3(BJ)": 7.42, "r²SCAN-D4": 7.23, "B2GP-PLYP-D3(BJ)": 7.53, "CCSD(T)": 7.7}, "Hartree–Fock_orbitals_[binding_eV,kinetic_eV,electrons]": [[8.0, 9.9, 2, "moved to the ionisation energy"], [9.0, 8.8, 2]], "BEB_cross_section_Å²": {"8 eV": 0.0919, "10 eV": 1.3, "12 eV": 2.66, "15 eV": 4.2, "20 eV": 5.71, "30 eV": 6.78, "50 eV": 6.69, "70 eV": 6.07, "100 eV": 5.2, "200 eV": 3.47, "500 eV": 1.79, "1000 eV": 1.03}, "its_peak": {"eV": 37, "Å²": 6.91}, "BEB_rate_coefficient_for_Maxwellian_electrons_m³_per_s": {"kT = 2 eV": {"value": 1.3e-15, "with_the_methods'_highest_and_lowest_ionisation_energies": [1.3e-15, 1.8e-15]}, "kT = 3 eV": {"value": 6.5e-15, "with_the_methods'_highest_and_lowest_ionisation_energies": [6.5e-15, 8.1e-15]}, "kT = 5 eV": {"value": 2.6e-14, "with_the_methods'_highest_and_lowest_ionisation_energies": [2.6e-14, 3.1e-14]}, "kT = 10 eV": {"value": 8.4e-14, "with_the_methods'_highest_and_lowest_ionisation_energies": [8.4e-14, 9.4e-14]}}, "on_G₀W₀'s_levels": {"G₀W₀_levels_[binding_eV,kinetic_eV,electrons,make-up]": [[7.6, 10.3, 2, "94% H 1s"], [8.5, 9.0, 2, "72% H 1s, 24% Sr 5s"]], "BEB_cross_section_Å²": {"8 eV": 0.158, "10 eV": 1.59, "12 eV": 3.02, "15 eV": 4.6, "20 eV": 6.13, "30 eV": 7.19, "50 eV": 7.03, "70 eV": 6.36, "100 eV": 5.44, "200 eV": 3.62, "500 eV": 1.86, "1000 eV": 1.07}, "its_peak": {"eV": 36, "Å²": 7.29}, "BEB_rate_coefficient_for_Maxwellian_electrons_m³_per_s": {"kT = 2 eV": 1.5e-15, "kT = 3 eV": 7.4e-15, "kT = 5 eV": 2.9e-14, "kT = 10 eV": 9e-14}, "agreement": "Its first level, at 7.65 eV, is 2% below ωB97M-V's vertical ionisation energy. Its peak is 6% above that on Hartree–Fock's levels, and its rate at kT = 3 eV is 14% above theirs."}, "in_ωB97M-V": {"dipole_moment_D": 5.64, "mean_polarisability_Å³": 8.06}, "atoms_in_ωB97X-D3(BJ)_Å": "Sr 0.000 0.000 0.000; H -2.040 -0.306 0.706; H 1.309 -1.160 -1.302", "run_times": ["ωB97X-D3(BJ) relaxations of a neutral species, with its vibrations, and its single points in four functionals and with spin–orbit coupling, and its ions at that structure, its Hartree–Fock orbitals and its dipole in small fields, in PySCF (3 atoms): 53 s on 4 vCPUs (AMD EPYC).", "ωB97X-D3(BJ) single points of a neutral and its cation, with the neutral's Hartree–Fock orbitals and G0W0 levels, in PySCF (3 atoms): 6 s on 4 vCPUs (AMD EPYC)."]}